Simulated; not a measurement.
{"formula": "YNiGe3", "space_group": "Cmmm", "property": "sound speeds, the Debye temperature, and rough estimates of the thermal conductivity", "method": {"name": "Christoffel's equation for sound, starting from the crystal as relaxed in BLYP", "program": "dft", "in_general": "The elastic constants, from strained cells in the ground state's own method, give the speeds and the Debye temperature. Cahill's model gives the conductivity of a glass, and Slack's formula a rough one for the crystal, with no scattering calculated and the anharmonicity guessed from Poisson's ratio. In our test on 51 measured crystals, with r²SCAN's elastic constants, Slack's was typically off by a factor of 2.6, either way. The ground state's own program gives the stresses. Our own scripts fit the elastic constants to them, and apply the published formulas."}, "values": {"longitudinal_sound_speed_of_a_polycrystal_in_km/s": null, "shear_sound_speed_of_a_polycrystal_in_km/s": null, "Debye_mean_of_the_sound_speeds_in_km/s": null, "highest_sound_speed_in_any_direction_in_km/s": null, "lowest_sound_speed_in_any_direction_in_km/s": null, "acoustic_impedance_of_a_polycrystal_in_MRayl": null, "Debye_temperature_from_the_elastic_constants_in_K": null, "least_lattice_thermal_conductivity_at_300_K_by_Cahill's_model_in_W/(m_K)": null, "lattice_thermal_conductivity_at_300_K_by_Slack's_formula_in_W/(m_K)": null}, "structure": {"cell": {"a": 4.222, "b": 21.951, "c": 4.201}, "sites": [["Y", "4i", 0, 0.1695, 0], ["Ni", "4j", 0, 0.3897, 0.5], ["Ge", "4i", 0, 0.4421, 0], ["Ge", "4j", 0, 0.0583, 0.5], ["Ge", "4j", 0, 0.2835, 0.5]], "relaxed_in": "BLYP", "starting_structure": "a calculated one from the Materials Project"}, "notes_on_the_results": {"notes": ["Sound, from the elastic constants by the DFT code's BLYP: not settled. Two cells with opposite strains lie on average 1.27 meV per atom lower than they would if their stress were linear in the strain, so the stresses give no reliable elastic constants. That happens where a strain of that size tips the atoms towards another arrangement."]}, "run_times": {"this_calculation": ["BLYP relaxation in a fixed cell for the elastic constants, 7 runs (10 atoms, 15×15×15 k-mesh): from 2.1 min (3 steps) to 20 min (11 steps) on 16 vCPUs, summing to 57 min.", "BLYP single point for the elastic constants (10 atoms, 15×15×15 k-mesh): 31 s on 16 vCPUs (AMD EPYC).", "Together these used 15 vCPU-hours."]}}